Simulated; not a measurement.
{"formula": "Cs2Ca3Br8", "space_group": "C2/m", "property": "effective masses", "method": {"name": "r²SCAN+rVV10 without spin–orbit coupling or phonons, as the bare bands' conductivity masses, averaged over each edge's carriers at 300 K", "program": "The DFT code and BoltzTraP2 26.3.1", "known_error": "We have no test on bands as narrow as its holes', whose masses depend strongly on the functional, and whose real carriers often hop as small polarons, while in our tests the electrons' masses of 12 semiconductors were 8% off HSE06's."}, "notes": ["A carrier's mass is the harmonic mean over directions.", "The distance to the next band is the least at one k-point, among the states within 0.1 eV of the edge.", "Coordinates of k are in the reciprocal axes of the conventional cell.", "The remaining notes are on the crystal's structure and ground state.", "The gap of a halide in r²SCAN+rVV10 is typically 25 to 35% too narrow, by our tests."], "caution": "Some of these results are doubtful; see the notes after them.", "values": {"electron_mass_mₑ": 0.44, "electron_masses_by_direction_mₑ": {"along b": 0.4, "at 6° from the normal to the bc plane": 0.45, "at 6° from c": 0.48}, "electron_density_of_states_mass_mₑ": 0.43, "effective_density_of_conduction_states_at_300_K_per_cm3": 7e+18, "conduction_bottom_at": "Γ", "distance_to_the_next_conduction_band_eV": 0.48, "hole_mass_mₑ": 7.2, "hole_masses_by_direction_mₑ": {"along b": 3.5, "along c": 9.2, "normal to the bc plane": 38}, "hole_density_of_states_mass_mₑ": 8.4, "effective_density_of_valence_states_at_300_K_per_cm3": 6.1e+20, "valence_top_at": "zone-boundary point k = (0.5, 0.5, −0.5)", "distance_to_the_next_valence_band_eV": 0.0}, "structure": {"cell": {"a": 17.168, "b": 8.579, "c": 7.423, "beta": 107.55}, "sites": [["Cs", "4i", 0.2636, 0, 0.8295], ["Ca", "2a", 0, 0, 0], ["Ca", "4h", 0, 0.2588, 0.5], ["Br", "4i", 0.0957, 0, 0.3993], ["Br", "4i", 0.3913, 0, 0.5377], ["Br", "8j", 0.0964, 0.2321, 0.8904]], "relaxed_in": "r²SCAN+rVV10", "starting_structure": "a calculated one from the Alexandria database"}, "ground_state": {"method": "r²SCAN+rVV10", "program": "dft", "energy_above_hull_meV_per_atom": 43, "magnetic_order": "none"}, "notes_on_the_results": {"notes": ["With spin–orbit coupling the valence top is at Γ, so the holes' masses may differ from these."]}, "run_times": {"this_property": ["r²SCAN+rVV10 single point with band energies, 5 runs (13 atoms, 24 k-points): from 9 s (bands at 37 k-points) to 25 s (bands at 263 k-points) on 16 vCPUs, summing to 96 s.", "BoltzTraP2, band interpolation and Boltzmann transport (13 atoms, 8 bands, 518 irreducible k-points): 7 s on 4 vCPUs (Intel Xeon).", "Together these used 26 vCPU-minutes."]}}